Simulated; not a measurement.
{"formula": "Sc6Co2In", "space_group": "Immm", "property": "relaxed structure and formation energy", "method": {"name": "r²SCAN", "program": "dft", "known_error": "On magnetic metals in our tests, it missed measured formation enthalpies by 0.08 eV per atom and volumes by 2% on average. Its competing phases and elements may have used any of our builds. Put on one zero, their energies agreed within 0.13 meV per atom in nine of ten, but about one magnetic run in fifty ended in another state."}, "notes": ["A learned potential took the relaxation's first steps, and DFT finished it. No distortion of lower symmetry was looked for, except any that an order of spins or orbitals brings, so the crystal may be unstable against one.", "The hull is built from a list of measured and predicted phases of these elements, in the same method. Most of those were relaxed by a learned potential and then loosely by DFT, which in a few left the potential's cell as it was.", "In our tests the cohesive energies of 22 transition metals missed by 0.4 eV per atom on average, and a compound carries its elements' errors in proportion.", "The states at the Fermi level are averaged over about 0.1 eV.", "A label such as Sc1 counts that element's sites, in the structure's order.", "The formation energy is relative to hcp Sc (ferromagnetic in r²SCAN, unlike the real metal; the moments lower that metal by about 40 meV per Sc atom), ferromagnetic fcc Co (lower in r²SCAN than its usual form) and tetragonal In.", "Our list of phases has no other structure of this formula, so none was compared.", "The relaxed crystal is itself among the listed phases, one from the Materials Project.", "r²SCAN puts the magnetic metals Cr, Fe and Co too low in energy beside many of their compounds, so one that has been made can seem unstable, most of all where that element is among its competing phases. In our tests, the formation energies of CoSb, Co₂P, Zr₂Co, HfCo₂, FeGe, FeSi and Cr₃Si lay about 0.1 to 0.2 eV per atom above measured ones, but those of Pt's alloys with Cr or Fe (CrPt₃, FePt, FePt₃ and Fe₃Pt) lay about as far below.", "r²SCAN can give a metal moments that are too large, or that the real one lacks, and can choose the wrong order."], "structure": {"cell": {"a": 8.879, "b": 8.88, "c": 9.284}, "sites": [["Sc", "8l", 0, 0.2029, 0.1874], ["Sc", "8m", 0.2815, 0, 0.2339], ["Sc", "8n", 0.309, 0.2864, 0], ["Co", "4e", 0.1254, 0, 0], ["Co", "4i", 0, 0, 0.3835], ["In", "2b", 0, 0.5, 0.5], ["In", "2d", 0.5, 0, 0.5]], "relaxed_in": "r²SCAN", "before_relaxation": {"source": "a calculated one from the Materials Project", "space_group": "Immm", "cell": {"a": 8.886, "b": 8.887, "c": 9.302}, "sites": [["Sc", "8l", 0, 0.2026, 0.1875], ["Sc", "8m", 0.2823, 0, 0.2344], ["Sc", "8n", 0.3091, 0.2863, 0], ["Co", "4e", 0.1256, 0, 0], ["Co", "4i", 0, 0, 0.3835], ["In", "2b", 0, 0.5, 0.5], ["In", "2d", 0.5, 0, 0.5]]}}, "values": {"formation_energy_eV_per_atom": -0.283, "energy_above_hull_meV_per_atom": 18, "cohesive_energy_eV_per_atom": 4.28, "band_gap_eV": 0.0, "states_at_fermi_level_per_eV_per_atom": 0.75, "unenhanced_sommerfeld_coefficient_mJ_per_K2_per_mol_of_atoms": 1.76, "density_g_per_cm3": 4.56, "volume_Å3_per_atom": 20.33, "magnetic_order": "ferrimagnetic", "kind_of_order_is_decided_in_this_method": true, "net_moment_μB_per_formula_unit": 0.12, "dimensions_of_bonding": 3, "is_polar": false, "nearest_neighbours_Å": {"Co–Co": 2.16, "Sc–Co": 2.56, "Sc–In": 2.91}, "neighbours": {"Sc1": "3 Co (1 at 2.56 and 2 at 2.74 Å), 9 Sc at 3.11 to 3.48 Å and 1 In at 3.16 Å", "Sc2": "2 Co at 2.58 and 2.86 Å, 2 In at 2.91 and 3.14 Å and 8 Sc (2 at 3.11, 2 at 3.22 and 4 at 3.35 Å) [distorted cuboctahedron]", "Sc3": "3 Co (2 at 2.76 and 1 at 3.02 Å), 2 In at 3.06 and 3.34 Å and 9 Sc at 3.22 to 3.39 Å", "Co1 and Co2": "1 Co at 2.16 to 2.23 Å and 8 Sc at 2.56 to 3.02 Å", "In1": "8 Sc (4 at 2.91 and 4 at 3.06 Å)", "In2": "12 Sc (4 at 3.14, 4 at 3.16 and 4 at 3.34 Å) [icosahedron]"}, "shortest_distances_of_other_pairs_Å": {"Co–In": 3.33}, "lowest_mixture_of_other_formulas": [{"formula": "ScCo", "space_group": "Pm-3m", "share_of_atoms": 0.444, "formation_energy_eV_per_atom": -0.295, "structure_is_from": "the Materials Project"}, {"formula": "Sc3In", "space_group": "P6_3/mmc", "share_of_atoms": 0.444, "formation_energy_eV_per_atom": -0.382, "structure_is_from": "the Materials Project"}, {"formula": "Sc", "share_of_atoms": 0.111}], "energy_above_that_mixture_meV_per_atom": 18}, "run_times": {"relaxation_and_ground_state": ["r²SCAN single point, 15 runs: from 27 s (18 atoms, 5×5×5 k-mesh, light settings) to 6.7 min (36 atoms, 72 k-points, spin-polarised, light settings) on 4 vCPUs, summing to 33 min.", "r²SCAN single point, 2 runs (36 atoms, 128 k-points, spin-polarised): 2.0 to 4.0 min each on 16 vCPUs (AMD EPYC).", "r²SCAN relaxation (18 atoms, 108 k-points, spin-polarised, 6 steps): 4.0 min on 4 vCPUs (Intel Xeon Platinum 8259CL).", "r²SCAN relaxation (36 atoms, 63 k-points, spin-polarised, 4 steps): 86 s on 16 vCPUs (AMD EPYC).", "r²SCAN single point, 2 runs (spin-polarised, light settings): 12 min (36 atoms, 72 k-points) and 24 min (18 atoms, 5×5×5 k-mesh) on 4 vCPUs.", "r²SCAN single point, 4 runs (spin-polarised, light settings): from 2.7 min to 5.7 min (both of those: 18 atoms, 5×5×5 k-mesh) on 16 vCPUs, summing to 14 min.", "r²SCAN single point, 5 runs (spin-polarised, light settings): from 11 s (18 atoms, 5×5×5 k-mesh) to 3.2 min (36 atoms, 96 k-points) on one H100 GPU, summing to 5.4 min.", "r²SCAN single point, with its SCF unconverged, 2 runs (18 atoms, 5×5×5 k-mesh, spin-polarised, light settings): 5.0 min each on 4 vCPUs (AMD EPYC).", "r²SCAN single point, with its SCF unconverged (36 atoms, 96 k-points, spin-polarised, light settings): 4.2 min on 16 vCPUs (AMD EPYC).", "r²SCAN single point with band energies (18 atoms, 256 k-points, bands at 102 k-points, spin-polarised): 45 s on 16 vCPUs (AMD EPYC).", "Together these used 13 vCPU-hours and 5.4 min of an H100."]}}